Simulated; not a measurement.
{"property": "hyperfine couplings of a paramagnetic defect, as ESR and ENDOR would see them", "host": "4H-SiC", "formula": "SiC", "defect": "Al on a site of Si next to Mg on a site of Si", "symbol": "Al_Si–Mg_Si", "charge": 0, "spin_S": "3/2", "lies_on": "the hexagonal site of Si and the quasi-cubic site of Si", "method": "Every coupling is calculated by DFT, and not measured, in the plane-wave PAW program VASP 6.6.1 (a patched build), with the tensors as in Szász, Hornos, Marsman and Gali (Phys. Rev. B 88, 075202). Each is under its method's name: the screened hybrid HSE06; DD-PBE0, an unscreened hybrid with a share of 1/ε∞ = 0.151 of exact exchange (with ε∞ from r²SCAN in our DFT code); the meta-GGA r²SCAN; or the GGA PBEsol. With less exact exchange a trapped carrier tends to spread further. The cell has 160 sites, on r²SCAN's lattice from our DFT code, with the Γ point alone, a cutoff of 405 eV and the PAW files Al_GW, C, Mg_pv and Si_GW. The starting structure and the spin came from an earlier search over sites, shapes and spins, in r²SCAN and HSE06 in our DFT code. HSE06 relaxed it at that spin, aiming at forces under 0.05 eV/Å. Each method was then made self-consistent at that one structure and spin, from HSE06's orbitals. To show the one k-point's error, which is probably smaller in the hybrids, PBEsol was also run on a 2×2×2 Monkhorst–Pack mesh. The contact term includes VASP's perturbative term for the core's polarisation at C, which VASP finds with a GGA's potential in every method. It leaves out the frozen core's polarisation at Al, Mg and Si. The calculation is scalar-relativistic, with no spin–orbit coupling, and so has no g shift and no orbital term. It has no vibrations either. Nuclear spins, moments and abundances are from EasySpin's table, after Stone (IAEA INDC(NDS)-0658 and 0650).", "lab_check": "For nuclei other than transition-metal guests' own, the method passed its check against 73 measured couplings of 45 centres: HSE06's median error in a coupling's size was 7%, with 65 within 30%. DD-PBE0's was 7%, r²SCAN's 10% and PBEsol's 19%. HSE06's median error in 16 measured quadrupole couplings' sizes was 8%, and 58 of 71 centres had the point group of their source's model. Signs weren't checked, and many of the measured values were read from abstracts or from others' tables. Another 8 measured centres have no finished calculation.", "known_error": "In tests in HSE06 on a few centres, the largest coupling of the atom with the most spin changed by up to 7% in a cell twice as large (5 centres, in SiC, AlN, Si₃N₄ and HfO₂), by up to 3% with a higher cutoff and finer grids (9 centres), and by under 1% when relaxed further (10). In the first two of those tests, weaker couplings changed by up to 11% and 6%. All of those were at the Γ point. For five more centres in smaller cells of InGaZnO₄, In₂O₃ and ZnO, three of them at a mean-value point, the higher cutoff and finer grids changed none by over 4%. In narrower gaps the spin reaches further, and the errors are larger: for Se⁺ in Si, in PBEsol, 512 sites on a mesh changed the nearest Si's coupling by about 20%, and a weaker one by over a factor of two. Each PAW file was tested on a few small radicals or free ions, against all-electron X2C in PySCF in the same functional, with the coupling's operator by our own code. Each isotope below has VASP's error in a for the worst test with s-like spin, and for the worst with pure p or d spin, whose a comes from polarisation alone, where there was such a test. Those errors are percentages of the all-electron HSE06 value, and a positive one lies on the side away from zero. With p or d spin, much of r²SCAN's and PBEsol's difference from HSE06 in a is this error in the core's treatment, so b and the atoms' spins compare the functionals more fairly. The field gradients weren't tested in that way. Quadrupole couplings of B, Zn, Ga, Ge and In may be somewhat off. Searching 61 defects again, with three times the random moves, found a lower state at 7 of their 183 stable charges (4%).", "definitions": "Couplings are for H = S·A·I, with the state's whole spin S, and include the sign of the isotope's magnetic moment. The isotropic part a is the contact term. The axial part b is half of the dipolar principal value of largest size, so an axial tensor has a + 2b along its axis and a − b across it. At g = 2, 28.0 MHz splits a line by 1 mT. Vzz is the electric field gradient's principal value of largest size, and η is |Vxx − Vyy|/|Vzz|. In the methods other than HSE06, b and Vzz are from the principal values whose axes lie nearest to HSE06's. An atom's spin is the net spin, in electrons, of all the space that is nearer to it than to any other atom, so a vacancy's is shared among its neighbours. The parts by angular momentum are those within its PAW sphere, which misses much of a diffuse orbital and can take in some of a neighbour's. Places are in Å from the defect's middle. They and the axes are in the Cartesian frame of the primitive cell below. A small v is a vacancy.", "notes": ["Another state, with Sz = 1/2, was relaxed too, and in HSE06 lies 0.13 eV above this one. That one has opposed spins, and so is a mixture of spin states, whose own energies usually lie further apart.", "The quadrupole coupling of Al may be somewhat too small, through its PAW file."], "structure_in_HSE06": {"in_words": "One Al lies on a 4-fold site of Si, with 4 C at 1.96 to 1.99 Å. One Mg lies on a 4-fold site of Si, with 4 C at 2.10 to 2.13 Å. Those two atoms are 3.06 Å apart.", "atoms_as_element_x_y_z_spin": ["Al 0.00 0.89 1.24 0.01", "Mg 0.00 -0.89 -1.24 0.16", "C 0.00 -1.03 0.85 0.55", "C -1.62 1.78 0.59 0.00", "C 1.63 1.78 0.59 0.00", "C 0.00 0.84 3.23 0.07", "C 0.00 1.09 -1.98 0.49", "C 1.71 -1.92 -1.97 0.44", "C -1.72 -1.93 -1.97 0.44"]}, "spin_on_all_atoms_by_element": {"HSE06": {"Al": 0.01, "C": 2.75, "Mg": 0.16, "Si": 0.08}, "DD-PBE0": {"Al": 0.01, "C": 2.73, "Mg": 0.15, "Si": 0.11}, "r²SCAN": {"Al": 0.01, "C": 2.78, "Mg": 0.15, "Si": 0.06}, "PBEsol": {"Al": 0.02, "C": 2.66, "Mg": 0.13, "Si": 0.19}, "PBEsol on the mesh": {"Al": 0.02, "C": 2.64, "Mg": 0.14, "Si": 0.2}}, "isotopes": {"²⁵Mg": {"I": "5/2", "γ/2π_MHz/T": -2.608, "Q_barn": 0.199, "natural_abundance_percent": 10.0, "tests_on_radicals": {"with s-like spin": {"all_electron_a_in_HSE06_MHz": -177, "VASP's_error_percent": {"HSE06": 0, "r²SCAN": -6, "PBEsol": 0}}, "VASP's_error_in_b_in_HSE06_percent": 1}}, "²⁷Al": {"I": "5/2", "γ/2π_MHz/T": 11.103, "Q_barn": 0.1466, "natural_abundance_percent": 100.0, "tests_on_radicals": {"with s-like spin": {"all_electron_a_in_HSE06_MHz": 640, "VASP's_error_percent": {"HSE06": -1, "r²SCAN": -5, "PBEsol": 0}}, "with pure p spin": {"all_electron_a_in_HSE06_MHz": -118, "VASP's_error_percent": {"HSE06": 4, "r²SCAN": 11, "PBEsol": -4}}, "VASP's_error_in_b_in_HSE06_percent": 0}}, "¹³C": {"I": "1/2", "γ/2π_MHz/T": 10.708, "natural_abundance_percent": 1.07, "tests_on_radicals": {"with s-like spin": {"all_electron_a_in_HSE06_MHz": 288, "VASP's_error_percent": {"HSE06": 1, "r²SCAN": 9, "PBEsol": 5}}, "with pure p spin": {"all_electron_a_in_HSE06_MHz": 83.2, "VASP's_error_percent": {"HSE06": 5, "r²SCAN": 40, "PBEsol": 19}}, "VASP's_error_in_b_in_HSE06_percent": 3}}, "²⁹Si": {"I": "1/2", "γ/2π_MHz/T": -8.465, "natural_abundance_percent": 4.6832, "tests_on_radicals": {"with s-like spin": {"all_electron_a_in_HSE06_MHz": -416, "VASP's_error_percent": {"HSE06": 1, "r²SCAN": -5, "PBEsol": 2}}, "with pure p spin": {"all_electron_a_in_HSE06_MHz": -145, "VASP's_error_percent": {"HSE06": 3, "r²SCAN": -15, "PBEsol": 8}}, "VASP's_error_in_b_in_HSE06_percent": -1}}}, "about_the_shells": "No symmetry was imposed on the runs. The approximate point group has those of the crystal's operations that keep the nearby atoms within 0.07 Å (0.2 Å in a flexible network, if its bonds match), and the main spins and their couplings within 15%, in HSE06 or on a mesh if one was run. Spins and tensors are averaged over it, since the supercell and its k-point often have less symmetry than the defect. Where they split like nuclei by more than that, the group found is too low. A shell is the nuclei of one element that lie about as far from the defect's middle and whose principal values match within about 5% of the largest, by symmetry or by chance. Its values are their mean, and its place, neighbours and axis are those of one of them. Only the defect's own atoms, those with the most spin and the most strongly coupled are given, and none that lies nearly as close to the defect's image in the next cell. The values are for one frozen structure, whose spin can be gathered on fewer atoms than ESR finds. A real centre that hops or tunnels between like distortions shows their average, and one on another of the host's sites may differ.", "approximate_point_group": "Cs", "shells": [{"nucleus": "²⁵Mg", "count": 1, "role": "the defect's own", "place_Å": "0.00 -0.89 -1.24", "from_the_nearest_atom_with_the_most_spin_Å": 2.1, "neighbours": "4 C at 2.10 to 2.13 Å", "spin_on_each_atom": {"HSE06": 0.159, "DD-PBE0": 0.152, "r²SCAN": 0.148, "PBEsol": 0.131, "PBEsol on the mesh": 0.144}, "spin_in_its_sphere_in_HSE06": {"s": -0.011, "p": 0.06, "d": 0.021}, "isotropic_a_MHz": {"HSE06": 9.88, "DD-PBE0": 7.4, "r²SCAN": 5.17, "PBEsol": 2.48, "PBEsol on the mesh": 2.39}, "axial_b_MHz": {"HSE06": -0.39, "DD-PBE0": -0.38, "r²SCAN": -0.43, "PBEsol": -0.35, "PBEsol on the mesh": -0.35}, "principal_values_in_HSE06_MHz": [10.4, 10.1, 9.11], "axis_of_b_in_HSE06": "0.00 -0.55 0.83", "quadrupole_coupling_eQVzz/h_MHz": {"HSE06": 2.05, "DD-PBE0": 1.85, "r²SCAN": 1.32, "PBEsol": 1.25, "PBEsol on the mesh": 1.63}, "η_in_HSE06": 0.5}, {"nucleus": "²⁷Al", "count": 1, "role": "the defect's own", "place_Å": "0.00 0.89 1.24", "from_the_nearest_atom_with_the_most_spin_Å": 1.96, "neighbours": "4 C at 1.96 to 1.99 Å", "spin_on_each_atom": {"HSE06": 0.01, "DD-PBE0": 0.012, "r²SCAN": 0.01, "PBEsol": 0.017, "PBEsol on the mesh": 0.018}, "spin_in_its_sphere_in_HSE06": {"s": -0.003, "p": 0.002, "d": 0.008}, "isotropic_a_MHz": {"HSE06": -8.97, "DD-PBE0": -8.33, "r²SCAN": -8.61, "PBEsol": -5.94, "PBEsol on the mesh": -6.11}, "axial_b_MHz": {"HSE06": 1.11, "DD-PBE0": 1.11, "r²SCAN": 1.07, "PBEsol": 0.98, "PBEsol on the mesh": 1.1}, "principal_values_in_HSE06_MHz": [-10.1, -10.0, -6.74], "axis_of_b_in_HSE06": "0.00 0.92 0.38", "quadrupole_coupling_eQVzz/h_MHz": {"HSE06": 4.51, "DD-PBE0": 4.55, "r²SCAN": 4.45, "PBEsol": 4.48, "PBEsol on the mesh": 4.45}, "η_in_HSE06": 0.07}, {"nucleus": "¹³C", "count": 1, "role": "the one with the most spin in HSE06", "place_Å": "0.00 -1.03 0.85", "neighbours": "2 Si at 1.83 Å, 1 Al at 1.96 Å and 1 Mg at 2.10 Å", "spin_on_each_atom": {"HSE06": 0.554, "DD-PBE0": 0.523, "r²SCAN": 0.537, "PBEsol": 0.446, "PBEsol on the mesh": 0.472}, "spin_in_its_sphere_in_HSE06": {"s": 0.015, "p": 0.298}, "isotropic_a_MHz": {"HSE06": 12.0, "DD-PBE0": 10.1, "r²SCAN": 24.9, "PBEsol": 8.55, "PBEsol on the mesh": 9.22}, "core's_part_of_a_in_HSE06_MHz": -20.3, "axial_b_MHz": {"HSE06": 16.3, "DD-PBE0": 15.2, "r²SCAN": 16.0, "PBEsol": 11.8, "PBEsol on the mesh": 12.6}, "principal_values_in_HSE06_MHz": [44.6, -4.79, -3.91], "axis_of_b_in_HSE06": "0.00 0.20 0.98"}, {"nucleus": "¹³C", "count": 1, "place_Å": "0.00 1.09 -1.98", "from_the_nearest_atom_with_the_most_spin_Å": 3.53, "neighbours": "3 Si at 1.86 to 1.87 Å and 1 Mg at 2.12 Å", "spin_on_each_atom": {"HSE06": 0.487, "DD-PBE0": 0.453, "r²SCAN": 0.452, "PBEsol": 0.368, "PBEsol on the mesh": 0.381}, "spin_in_its_sphere_in_HSE06": {"s": 0.015, "p": 0.267}, "isotropic_a_MHz": {"HSE06": 13.3, "DD-PBE0": 11.0, "r²SCAN": 22.5, "PBEsol": 8.04, "PBEsol on the mesh": 8.64}, "core's_part_of_a_in_HSE06_MHz": -18.4, "axial_b_MHz": {"HSE06": 15.1, "DD-PBE0": 14.0, "r²SCAN": 14.2, "PBEsol": 10.6, "PBEsol on the mesh": 11.4}, "principal_values_in_HSE06_MHz": [43.5, -2.24, -1.21], "axis_of_b_in_HSE06": "0.00 0.96 -0.27"}, {"nucleus": "¹³C", "count": 2, "place_Å": "1.71 -1.92 -1.97", "from_the_nearest_atom_with_the_most_spin_Å": 3.42, "neighbours": "3 Si at 1.86 Å and 1 Mg at 2.13 Å", "spin_on_each_atom": {"HSE06": 0.445, "DD-PBE0": 0.413, "r²SCAN": 0.4, "PBEsol": 0.329, "PBEsol on the mesh": 0.348}, "spin_in_its_sphere_in_HSE06": {"s": 0.014, "p": 0.244}, "isotropic_a_MHz": {"HSE06": 13.2, "DD-PBE0": 10.8, "r²SCAN": 19.9, "PBEsol": 7.44, "PBEsol on the mesh": 8.44}, "core's_part_of_a_in_HSE06_MHz": -16.8, "axial_b_MHz": {"HSE06": 13.9, "DD-PBE0": 12.8, "r²SCAN": 12.6, "PBEsol": 9.6, "PBEsol on the mesh": 10.4}, "principal_values_in_HSE06_MHz": [40.9, -0.85, -0.36], "axis_of_b_in_HSE06": "0.83 -0.48 -0.29"}, {"nucleus": "¹³C", "count": 1, "place_Å": "0.00 0.84 3.23", "from_the_nearest_atom_with_the_most_spin_Å": 3.03, "neighbours": "3 Si at 1.85 Å and 1 Al at 1.99 Å", "spin_on_each_atom": {"HSE06": 0.071, "DD-PBE0": 0.077, "r²SCAN": 0.078, "PBEsol": 0.085, "PBEsol on the mesh": 0.09}, "spin_in_its_sphere_in_HSE06": {"s": 0.004, "p": 0.041}, "isotropic_a_MHz": {"HSE06": 5.65, "DD-PBE0": 5.24, "r²SCAN": 6.92, "PBEsol": 4.42, "PBEsol on the mesh": 4.89}, "core's_part_of_a_in_HSE06_MHz": -2.72, "axial_b_MHz": {"HSE06": 2.48, "DD-PBE0": 2.65, "r²SCAN": 2.67, "PBEsol": 2.66, "PBEsol on the mesh": 2.9}, "principal_values_in_HSE06_MHz": [10.6, 3.25, 3.08], "axis_of_b_in_HSE06": "0.00 0.24 0.97"}, {"nucleus": "²⁹Si", "count": 4, "place_Å": "-1.58 1.77 -1.26", "from_the_nearest_atom_with_the_most_spin_Å": 3.84, "neighbours": "4 C at 1.85 to 1.89 Å", "spin_on_each_atom": {"HSE06": 0.005, "DD-PBE0": 0.007, "r²SCAN": 0.004, "PBEsol": 0.012, "PBEsol on the mesh": 0.012}, "spin_in_its_sphere_in_HSE06": {"s": -0.003, "p": -0.005, "d": 0.01}, "isotropic_a_MHz": {"HSE06": 9.53, "DD-PBE0": 8.51, "r²SCAN": 8.94, "PBEsol": 6.17, "PBEsol on the mesh": 5.67}, "axial_b_MHz": {"HSE06": -0.4, "DD-PBE0": -0.42, "r²SCAN": -0.4, "PBEsol": -0.41, "PBEsol on the mesh": -0.41}, "principal_values_in_HSE06_MHz": [10.1, 9.78, 8.73], "axis_of_b_in_HSE06": "-0.67 0.73 0.13"}, {"nucleus": "²⁹Si", "count": 2, "place_Å": "1.55 -3.63 -1.26", "from_the_nearest_atom_with_the_most_spin_Å": 3.69, "neighbours": "4 C at 1.86 to 1.89 Å", "spin_on_each_atom": {"HSE06": 0.002, "DD-PBE0": 0.004, "r²SCAN": 0.002, "PBEsol": 0.009, "PBEsol on the mesh": 0.009}, "spin_in_its_sphere_in_HSE06": {"s": -0.003, "p": -0.004, "d": 0.009}, "isotropic_a_MHz": {"HSE06": 8.97, "DD-PBE0": 7.93, "r²SCAN": 8.03, "PBEsol": 5.47, "PBEsol on the mesh": 4.47}, "axial_b_MHz": {"HSE06": -0.46, "DD-PBE0": -0.48, "r²SCAN": -0.48, "PBEsol": -0.44, "PBEsol on the mesh": -0.36}, "principal_values_in_HSE06_MHz": [9.59, 9.27, 8.05], "axis_of_b_in_HSE06": "-0.31 0.94 -0.17"}], "zero_field_splitting": {"about": "It's for H = D(Sz² − S(S+1)/3) + E(Sx² − Sy²), and has only the electrons' magnetic dipole interaction, in one spin-polarised determinant. That leaves out spin–orbit coupling, which matters beside heavier atoms, or where two spins share one atom or a diatomic. It isn't corrected for spin contamination, which can change it by tens of per cent. A D or an E under about 150 MHz can be wholly the supercell's, and where E is near D/3, D's sign means little. Unless symmetry makes it zero, a small E beside a large D is rough, and is given only as a bound. It missed its check against 8 measured centres in diamond, SiC and h-BN: HSE06's median error in D's size was 42%, with 6 too large, and PBEsol's was 23%.", "D_MHz": {"HSE06": 160, "DD-PBE0": 149, "r²SCAN": 186, "PBEsol": 141}, "size_of_E_MHz": {"HSE06": 2, "DD-PBE0": 5, "r²SCAN": 3, "PBEsol": 12}}, "agreement_between_methods": {"about": "Each is against HSE06. The overlap is 1 − Σ|s − s′|/Σ(|s| + |s′|) over all atoms, and is 1 where their spins are the same. The counts and the mean are over the shells above that have a principal value of 5 MHz or more in HSE06, and the mean is of the changes' sizes, in the principal value whose axis lies nearest to that of HSE06's largest.", "DD-PBE0": {"overlap_of_the_atoms'_spins": 0.96, "shells_with_the_same_sign_of_a": "8 of 8", "same_strongest_shell": true, "mean_change_in_the_largest_principal_value_percent": 10}, "r²SCAN": {"overlap_of_the_atoms'_spins": 0.94, "shells_with_the_same_sign_of_a": "8 of 8", "same_strongest_shell": true, "mean_change_in_the_largest_principal_value_percent": 17}, "PBEsol": {"overlap_of_the_atoms'_spins": 0.84, "shells_with_the_same_sign_of_a": "8 of 8", "same_strongest_shell": true, "mean_change_in_the_largest_principal_value_percent": 35}}, "host_crystal": {"space_group": "P6_3mc", "primitive_cell_Å": ["3.0779 0.0000 0.0000", "-1.5390 2.6655 0.0000", "0.0000 0.0000 10.0772"], "supercell_matrix": [[0, 4, 0], [2, -1, -1], [-5, -2, 0]], "nearest_image_Å": 12.3}, "run_times": ["a rough start in PBEsol or PBEsol+U, an HSE06 relaxation, and the couplings in HSE06 and then in the three other methods, and in PBEsol on a mesh, in VASP (160 atoms): 4,742 s on 16 vCPUs (AMD EPYC).", "a rough start in PBEsol or PBEsol+U and an HSE06 relaxation of the other state, in VASP (160 atoms): 1,460 s on 16 vCPUs (AMD EPYC)."]}